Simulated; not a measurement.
{"material": "amorphous Ge₃₅Se₃₄Te₃₁", "family": "infrared chalcogenide glasses", "design": {"base": "Ge", "second": "Te", "second_percent": 31, "third": "Se", "third_percent": 34, "fourth": null, "fourth_percent": 0}, "nominal_atomic_percent": {"Ge": 35.0, "Se": 34.0, "Te": 31.0}, "method": "A learned potential (a NEP) cooled 6 melts of about 100 atoms (starting temperature 1200 K) at 0.7 K/ps, under 0.3 GPa, and another, PET-MAD, annealed them. r²SCAN+rVV10 then relaxed each glass's atoms and volume at 0 K. The melts were cooled under a load, which was chosen to bring six trial glasses near their measured densities. So fast a quench leaves more disorder than a real glass has, and the composition may really crystallise or unmix. VASP then calculated the cells in r²SCAN+rVV10 at one k-point, without spin. A cell counts as relaxed if no force is over 0.15 eV/Å. A learned potential proposes how the ions follow a strain or a field, and directions in which it slides are pinned. That can leave one cell's modulus a fifth too high. The moduli are Voigt's averages, an upper bound. Neighbours are counted within 0.4 Å of the sum of their covalent radii but not across four-membered rings, and their means are over the atoms. The mean bond length averages each kind of bond's median. The formation energy is from the elements' crystals and molecules, whose runs had their own cutoff and k-meshes, with no correction. The electrons' responses are plain r²SCAN's. The spectrum is of independent electrons on a finer mesh, with the empty bands raised by HSE06's shift. Tauc's line is fitted where α is 100,000 to 400,000 per cm. The index is at 1550 nm, from that spectrum alone. The index leaves out the defects' absorption, below the Tauc gap or under 0.25 eV in r²SCAN. A nearly gapless cell's index can be a fifth from the others'.", "check_against_measurements": {"summary": "Against measurements on chalcogenide films and glasses, this method's mean error, and its root-mean-square error in a change, were: density 3% low and 4% (32 cases, and 1 with no value); Young's modulus 14% low and 20% (32 cases); index 7% high and 11% (18 cases); dielectric constant κ 4% high and 24% (8 cases, and 2 with no value); Tauc gap 22% low and 29% (27 cases). Over amorphous materials of all sorts, they were 1% high and 2% for 50 bond lengths, and 1% high and 13% for 53 coordination numbers. Between like materials the Tauc gap did no better than predicting no change. There were too few cases to judge dielectric constant κ. No formation energy or thermal conductivity was compared.", "properties": {"density": {"bar": "met", "least_change_taken_as_resolved": "10%"}, "Young's modulus": {"bar": "missed, with an error in a change of 20%, against a bar of 13% and 44% for predicting no change", "least_change_taken_as_resolved": "22%"}, "refractive index": {"bar": "missed, with an error in a change of 11%, against a bar of 3.5% and 22% for predicting no change", "least_change_taken_as_resolved": "13%"}, "mean bond length": {"bar": "missed, with an error in a change of 2.7% among films, against a bar of 2% and 22% for predicting no change", "least_change_taken_as_resolved": "4%"}, "mean coordination number": {"bar": "missed, with an error in a change of 13% (15% among films), against a bar of 10% and 69% for predicting no change", "least_change_taken_as_resolved": "17%"}}, "failed": {"Tauc gap, between like materials": "an error in a change of 29%, against a bar of 9% and 24% for predicting no change"}}, "remarks": ["Tauc's line is fitted to the cells' mean r²SCAN spectrum of independent electrons, raised by that much, where α is 100,000 to 400,000 cm⁻¹."], "density_g_per_cm3": {"mean": 4.901, "standard_error": 0.034, "cells": 6}, "youngs_modulus_gpa": {"mean": 21.028, "standard_error": 1.038, "cells": 6}, "refractive_index": {"mean": 3.496, "standard_error": 0.089, "cells": 4}, "static_dielectric_constant": {"mean": 18.088, "standard_error": 1.731, "cells": 4}, "tauc_gap_ev": {"mean": 0.745, "standard_error": 0.079, "cells": 4}, "mean_coordination": {"mean": 2.693, "standard_error": 0.011, "cells": 6}, "mean_bond_length_angstrom": {"mean": 2.521, "standard_error": 0.004, "cells": 6}, "formation_energy_ev_per_atom": {"mean": -0.071, "standard_error": 0.002, "cells": 6}, "reuss_lower_bound_on_youngs_modulus_gpa": 17.624, "neighbours": {"Ge": {"Ge": {"number": 0.229, "median_distance_angstrom": 2.524}, "Se": {"number": 1.967, "median_distance_angstrom": 2.396}, "Te": {"number": 1.505, "median_distance_angstrom": 2.644}}, "Se": {"Ge": {"number": 2.025, "median_distance_angstrom": 2.396}, "Te": {"number": 0.059, "median_distance_angstrom": 2.604}}, "Te": {"Ge": {"number": 1.699, "median_distance_angstrom": 2.644}, "Se": {"number": 0.065, "median_distance_angstrom": 2.604}, "Te": {"number": 0.462, "median_distance_angstrom": 2.792}}}, "spectrum": {"note": "Near and below the gap it includes the defect states that so fast a quench leaves.", "photon_energy_ev": [0.2, 0.7, 1.2, 1.7, 2.2, 2.7, 3.2, 3.7], "epsilon_2": [0.0, 0.351, 3.014, 5.817, 7.699, 8.583, 9.064, 9.626]}, "notes_on_the_results": {"remarks": ["HSE06's highest filled and lowest empty levels at Γ, which may be a defect's, lie 0.83, 0.82, 0.85, 0.95 eV apart in the cells. It puts the six levels on each side of the gap 0.39 eV further apart, on average, than r²SCAN does.", "The cells' own indices are 3.637, 3.656, 3.372, 3.311, and those cells' mean density is 4.885 g/cm³.", "These cells' mean spectrum absorbs at the index's wavelength (α is about 9,000 cm⁻¹), so that figure is the real part."]}, "run_times": ["melt and quench on a learned NEP in LAMMPS, and an anneal on PET-MAD-S 1.6, 6 runs (100 atoms): 658 to 1,570 s each on 4 vCPUs (AMD EPYC, Intel Xeon).", "r²SCAN+rVV10 relaxation in VASP, 6 runs (100 atoms): 529 to 1,332 s each on 16 vCPUs (AMD EPYC, Intel Xeon).", "r²SCAN response to a field in VASP, 4 runs (100 atoms): 1,402 to 3,432 s each on 16 vCPUs (AMD EPYC, Intel Xeon).", "r²SCAN+rVV10 force constants in VASP, 4 runs (100 atoms): 540 to 691 s each on 16 vCPUs (AMD EPYC).", "r²SCAN+rVV10 elastic constants in VASP, 6 runs (100 atoms): 856 to 1,307 s each on 16 vCPUs (AMD EPYC, Intel Xeon).", "HSE06 levels in VASP, 4 runs (100 atoms): 155 to 349 s each on 16 vCPUs (AMD EPYC, Intel Xeon).", "r²SCAN optical spectrum in VASP, 4 runs (100 atoms): 542 to 1,219 s each on 16 vCPUs (AMD EPYC, Intel Xeon)."]}